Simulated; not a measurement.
{"material": "A free film of antipolar orthorhombic (Pbca) ZrO2 with (001) faces, 6 layers of cations thick, at its crystal's own lattice, bare, doped with 1 × (2 Al for Zr and 1 O vacancy) in the cell", "series": ["A free film of ZrO2, 6 layers of cations thick, with 4 in each, at its crystal's own lattice, doped with 1 × (2 Al for Zr and 1 O vacancy) in the cell. What changes is the phase and its face.", "A free film of a compound in the phase antipolar orthorhombic (Pbca) with (001) faces, 6 layers of cations thick, at its crystal's own lattice, bare, doped with 1 × (2 Al for the host's cation and 1 O vacancy) in the cell. What changes is the compound.", "A free film of antipolar orthorhombic (Pbca) ZrO2 with (001) faces, 6 layers of cations thick, at its crystal's own lattice, bare, doped with 1 × (a dopant's neutral group) in the cell. What changes is the dopant."], "method": "Plane-wave PAW DFT in VASP 6.6.1, with static nuclei and a 600 eV cutoff, on a neutral periodic film of Zr22Al2O47 with 14 Å of vacuum and a dipole correction. It was cut from the crystal's r²SCAN+rVV10 structure (indexed on a cell of 10.068, 5.263 and 5.085 Å at 90.0°, 90.0° and 90.0°), with a face of 5.263 × 10.068 Å at 90.0°. Energies are on a 2×1 k-mesh that is shifted off Γ. Levels are on a 2×2 one with Γ, which can miss a band's edge, and so are HSE06's energies, as differences from r²SCAN+rVV10's. One-shot HSE06 is HSE06's energy and levels on r²SCAN+rVV10's orbitals, without self-consistency. There is no vibrational energy, substrate or electrode. The cell has 24 cation sites, 4 in each layer, so the dopants aren't dilute. At each depth the learned potential PET-MAD, with an electrostatic term of ours, searched their sites and surroundings, from the undoped film's r²SCAN+rVV10 structure. Both faces are grooved, as each outer plane has only half of its cations, in ridges. The layers here are equal groups of cations in order of height, so the top one is the ridge and half of the plane under it, and the second has the rest of that plane and half of the next. The middle has that one's other half, so a dopant there can lie as near a face as one in the second layer. Depths count from halfway up the ridge. The dopants stay in the named layers of cations, or for an anion beside them, and anything that only balances their charge may lie about a layer further. The middle is only 2 layers under a face's, so it isn't the bulk. It is both central layers, which dopants may share, so the sign of the vacuum's step there can depend on which the search took. r²SCAN+rVV10 relaxed the lowest few, with every atom free and steps from PET-MAD, and the other functionals' values are single points on the lowest that keeps the phase, or failing that the lowest. For the solution energy the undoped film takes up 2 cations of corundum and gives off 2 cations of monoclinic ZrO2. By our own mark, a doped film keeps its phase if the bonds of the half of its cations that lie furthest from the dopants are, as vectors, within 0.16 Å of the undoped film's on average.", "known_errors": ["r²SCAN+rVV10's segregation energies, against 4 estimated from annealed surfaces (Y in ZrO2 and Al2O3, Ca in MgO and Mg in Al2O3): 143% off on average (our mark is 50%), and 3 are too large in size; 4 of 4 have the right sign. This missed our marks. Their trends across dopants, and the solution energies, are unchecked.", "The crystals' ionisation energies in HSE06, one-shot or self-consistent, against 9 from photoemission on oxides and GaN: 7% off on average (our mark is 10%), and 3 are too large in size; the changes between them are 71% off (mark 50%), and 24 of 27 go the right way. This missed our marks.", "A search with twice the effort, from another seed, found a lower form, by over 0.05 eV a cell, in 3 of 35 of the dopants' depths that keep their phase. The largest gain was 1.05 eV a cell, or 70% of their mean solution energy.", "In PBEsol, Quantum ESPRESSO's energies for each area differ from VASP's by 1.1% on average, in 82 of our bare films.", "On average over the 319 of our bare ZrO2 films that had both, one-shot HSE06 differs from self-consistent HSE06 by 0.2% in the energy for each area, +0.05 eV (+0.6%) in the ionisation energy and +0.12 eV (+2.4%) in the gap.", "A dopant's own empty level may be further off. One-shot gaps are wider than self-consistent ones by 10% in TiO2, 32% in CeO2, and within 5% of them in our other compounds that had both.", "A doped film often has several nearly tied forms, and which is lowest can change the vacuum's step by 1 eV, or as much as its whole size."], "doubts": ["Some of these results are doubtful; see the notes after them."], "thickness_at_the_crystal's_density_nm": 1.53, "segregation_energy_eV_per_Al": {"about": "The film's energy with the dopants there, over that with them in its middle.", "in the top layer": {"r²SCAN+rVV10": -1.323, "r²SCAN": -1.194, "PBEsol": -1.113, "LDA": -1.347, "one-shot HSE06": -1.179, "methods_agree_on_the_sign": "yes"}, "in the second layer": {"r²SCAN+rVV10": -0.944, "r²SCAN": -0.908, "PBEsol": -0.842, "LDA": -0.898, "one-shot HSE06": -0.972, "methods_agree_on_the_sign": "yes"}}, "about_the_edges": "Against the vacuum beside each face. The film's own edges are its last filled and first empty levels, wherever in the film they lie.", "the_undoped_film's_own_edges_eV": {"r²SCAN+rVV10": {"top": {"ionisation_energy": 7.11, "electron_affinity": 3.35}, "bottom": {"ionisation_energy": 7.11, "electron_affinity": 3.35}, "gap": 3.77}, "one-shot HSE06": {"top": {"ionisation_energy": 7.86, "electron_affinity": 2.93}, "bottom": {"ionisation_energy": 7.86, "electron_affinity": 2.93}, "gap": 4.94}}, "about_the_sites": "Coordinations are Hoppe's effective ones, with their weighted bond lengths, and charges are Bader's. A vacancy's place is the undoped film's O site that is left over when the others are paired with the doped film's anions. Those often move so that two or more sites share the vacancy, and another of them, a few Å away, could then as well have been given.", "with_the_dopants": {"in the top layer": {"search": "PET-MAD relaxed 799 starts, of which 3 left the phase, and r²SCAN+rVV10 relaxed 3. Of PET-MAD's starts, 3 came from the forms that like dopants or hosts take. The others ended +0.22 and +0.35 eV from this one.", "r²SCAN+rVV10_change_in_the_bonds_far_from_them_A": 0.04, "that_change_in_each_layer_from_the_top_A": [0.7, 0.43, 0.14, 0.08, 0.03, 0.01], "solution_energy_eV_per_Al": {"r²SCAN+rVV10": 0.138, "r²SCAN": 0.191, "PBEsol": 0.2, "LDA": 0.12, "one-shot HSE06": 0.19, "methods_agree_on_the_sign": "yes"}, "change_from_the_undoped_film_in_the_top's_vacuum_over_the_bottom's_eV": {"r²SCAN+rVV10": -0.7, "r²SCAN": -0.7, "PBEsol": -0.64, "LDA": -0.66}, "the_film's_own_edges_eV": {"r²SCAN+rVV10": {"top": {"ionisation_energy": 6.43, "electron_affinity": 2.67}, "bottom": {"ionisation_energy": 7.13, "electron_affinity": 3.37}, "gap": 3.76}, "one-shot HSE06": {"top": {"ionisation_energy": 7.18, "electron_affinity": 2.23}, "bottom": {"ionisation_energy": 7.88, "electron_affinity": 2.93}, "gap": 4.95}}, "r²SCAN+rVV10_sites": [{"what": "Al", "depth_under_the_top_layer_A": -0.81, "coordination": 3.9, "bond_A": 1.765, "bader_charge_e": 2.47}, {"what": "Al", "depth_under_the_top_layer_A": -0.82, "distances_to_those_before_A": [3.25], "coordination": 4.9, "bond_A": 1.855, "bader_charge_e": 2.5}, {"what": "O vacancy", "depth_under_the_top_layer_A": -0.53, "distances_to_those_before_A": [2.31, 3.65]}]}, "in the second layer": {"search": "PET-MAD relaxed 842 starts, of which 0 left the phase, and r²SCAN+rVV10 relaxed 5. Of PET-MAD's starts, 4 came from the forms that like dopants or hosts take. The others ended +0.14, +0.15, +0.15 and +0.24 eV from this one.", "r²SCAN+rVV10_change_in_the_bonds_far_from_them_A": 0.03, "that_change_in_each_layer_from_the_top_A": [0.71, 0.59, 0.15, 0.06, 0.02, 0.01], "solution_energy_eV_per_Al": {"r²SCAN+rVV10": 0.517, "r²SCAN": 0.477, "PBEsol": 0.471, "LDA": 0.569, "one-shot HSE06": 0.398, "methods_agree_on_the_sign": "yes"}, "change_from_the_undoped_film_in_the_top's_vacuum_over_the_bottom's_eV": {"r²SCAN+rVV10": 0.78, "r²SCAN": 0.79, "PBEsol": 0.74, "LDA": 0.73}, "the_film's_own_edges_eV": {"r²SCAN+rVV10": {"top": {"ionisation_energy": 7.61, "electron_affinity": 4.1}, "bottom": {"ionisation_energy": 6.83, "electron_affinity": 3.32}, "gap": 3.51}, "one-shot HSE06": {"top": {"ionisation_energy": 8.39, "electron_affinity": 3.68}, "bottom": {"ionisation_energy": 7.61, "electron_affinity": 2.9}, "gap": 4.7}}, "r²SCAN+rVV10_sites": [{"what": "Al", "depth_under_the_top_layer_A": 1.49, "coordination": 4.8, "bond_A": 1.859, "bader_charge_e": 2.5}, {"what": "Al", "depth_under_the_top_layer_A": 1.61, "distances_to_those_before_A": [3.31], "coordination": 4.9, "bond_A": 1.855, "bader_charge_e": 2.49}, {"what": "O vacancy", "depth_under_the_top_layer_A": -0.28, "distances_to_those_before_A": [4.28, 2.71]}]}, "in the middle": {"search": "PET-MAD relaxed 824 starts, of which 67 left the phase, and r²SCAN+rVV10 relaxed 8. Of PET-MAD's starts, 5 came from the forms that like dopants or hosts take. The others ended -1.18 (out of the phase), -0.67 (out of the phase), -0.53 (out of the phase), -0.53 (out of the phase), +0.00, +0.13 and +0.19 eV from this one.", "r²SCAN+rVV10_change_in_the_bonds_far_from_them_A": 0.05, "that_change_in_each_layer_from_the_top_A": [0.04, 0.19, 0.41, 0.24, 0.09, 0.06], "solution_energy_eV_per_Al": {"r²SCAN+rVV10": 1.461, "r²SCAN": 1.385, "PBEsol": 1.313, "LDA": 1.467, "one-shot HSE06": 1.369, "methods_agree_on_the_sign": "yes"}, "change_from_the_undoped_film_in_the_top's_vacuum_over_the_bottom's_eV": {"r²SCAN+rVV10": -0.39, "r²SCAN": -0.39, "PBEsol": -0.36, "LDA": -0.37}, "the_film's_own_edges_eV": {"r²SCAN+rVV10": {"top": {"ionisation_energy": 6.74, "electron_affinity": 3.3}, "bottom": {"ionisation_energy": 7.13, "electron_affinity": 3.69}, "gap": 3.44}, "one-shot HSE06": {"top": {"ionisation_energy": 7.49, "electron_affinity": 2.88}, "bottom": {"ionisation_energy": 7.88, "electron_affinity": 3.27}, "gap": 4.61}}, "r²SCAN+rVV10_sites": [{"what": "Al", "depth_under_the_top_layer_A": 6.19, "coordination": 5.0, "bond_A": 1.894, "bader_charge_e": 2.52}, {"what": "Al", "depth_under_the_top_layer_A": 6.25, "distances_to_those_before_A": [3.73], "coordination": 4.7, "bond_A": 1.87, "bader_charge_e": 2.5}, {"what": "O vacancy", "depth_under_the_top_layer_A": 4.77, "distances_to_those_before_A": [2.31, 2.46]}]}}, "r²SCAN+rVV10_structure_with_the_dopants_in_the_top_layer": {"cell_A": [[5.263, 0.0, 0.0], [0.0, 10.068, 0.0], [0.0, 0.0, 29.2]], "fractional_positions": {"O": "0.3625 0.7195 0.7607; 0.8957 0.8169 0.7523; 0.4948 0.0164 0.7445; 0.7816 0.5457 0.7376; 0.2356 0.4885 0.7376; 0.5938 0.7985 0.6856; 0.1155 0.6858 0.6839; 0.6357 0.3034 0.6817; 0.1223 0.2114 0.6801; 0.7564 0.0288 0.6528; 0.2625 0.9783 0.6521; 0.2633 0.4685 0.6487; 0.7725 0.5212 0.6484; 0.9042 0.8045 0.6139; 0.4088 0.6937 0.6076; 0.3923 0.2055 0.5937; 0.8897 0.2937 0.5883; 0.2445 0.9799 0.5648; 0.7640 0.0265 0.5646; 0.7528 0.5245 0.5626; 0.2678 0.4727 0.5620; 0.6172 0.8044 0.5341; 0.1129 0.7035 0.5340; 0.1315 0.2101 0.5025; 0.6259 0.2943 0.5025; 0.2689 0.9801 0.4777; 0.7474 0.0277 0.4770; 0.7651 0.5274 0.4766; 0.2468 0.4804 0.4758; 0.3862 0.7105 0.4516; 0.8875 0.7984 0.4512; 0.8867 0.2985 0.4160; 0.3855 0.2097 0.4141; 0.2435 0.9789 0.3912; 0.7427 0.5282 0.3904; 0.7689 0.0272 0.3899; 0.2682 0.4814 0.3892; 0.6157 0.7966 0.3640; 0.1154 0.7114 0.3638; 0.7010 0.2594 0.3246; 0.2011 0.2502 0.3242; 0.2124 0.9917 0.3041; 0.7116 0.5176 0.3033; 0.7327 0.0065 0.3006; 0.2323 0.5026 0.2998; 0.7903 0.2957 0.2395; 0.2901 0.2119 0.2393", "Al": "0.0552 0.6516 0.7476; 0.5634 0.8473 0.7472", "Zr": "0.4876 0.5938 0.6955; 0.9870 0.3999 0.6934; 0.4703 0.1268 0.6895; 0.9712 0.8676 0.6819; 0.0363 0.1187 0.6074; 0.5473 0.3884 0.6053; 0.5348 0.8792 0.6052; 0.0518 0.6160 0.6047; 0.4765 0.1148 0.5213; 0.4722 0.6213 0.5201; 0.9727 0.8866 0.5194; 0.9741 0.3897 0.5190; 0.0424 0.1245 0.4349; 0.5396 0.3835 0.4343; 0.5401 0.8868 0.4333; 0.0396 0.6209 0.4329; 0.9679 0.8938 0.3471; 0.4680 0.6150 0.3466; 0.4703 0.0930 0.3439; 0.9704 0.4169 0.3429; 0.9782 0.1574 0.2730; 0.4775 0.3504 0.2727"}}, "notes_on_the_results": {"doubts": ["With the host's own atoms put back, the film with the dopants in the second layer relaxes in PET-MAD to 0.95 eV over the undoped film, so its values probably include a lasting rearrangement of the host.", "The film with the dopants in the middle is only metastable. Another, in which the bonds far from them change by 0.46 Å, lies 1.18 eV a cell lower in r²SCAN+rVV10. No barrier towards the lower film was calculated, so this one may only rest on a shoulder on the way there.", "With the dopants in the second layer, the O vacancy has ended at or partly at the top face, so the values there include its own segregation.", "The undoped film may have such a lower form too, whether or not its own record has found one, so this doesn't show that the dopants cause it."]}, "run_times": ["a crystal's r²SCAN+rVV10 relaxation in VASP, with steps from PET-MAD, 2 runs (12 to 24 atoms): 274 to 554 s each on 16 vCPUs (AMD EPYC).", "a search of the faces with the learned potential PET-MAD, 6 runs (72 atoms): 166 to 593 s each on 16 vCPUs (AMD EPYC, Intel Xeon).", "a film's r²SCAN+rVV10 relaxation in VASP, with steps from PET-MAD, 23 runs (71 to 72 atoms): 480 to 1,897 s each on 16 vCPUs (AMD EPYC, Intel Xeon).", "relaxations with the learned potential PET-MAD, 4 runs (72 atoms): 52 to 106 s each on 8 vCPUs (AMD EPYC, Intel Xeon).", "a search of the dopants' sites with the learned potential PET-MAD, 12 runs (71 atoms): 227 to 428 s each on 32 vCPUs (AMD EPYC, Intel Xeon).", "a search of the dopants' sites with the learned potential PET-MAD, 3 runs (71 atoms): 56 to 103 s each on 8 vCPUs (Intel Xeon).", "a film's single points in VASP, in r²SCAN+rVV10, r²SCAN, PBEsol and the LDA, with Bader's charges by critic2, 4 runs (71 to 72 atoms): 1,634 to 2,383 s each on 16 vCPUs (AMD EPYC, Intel Xeon).", "a film's one-shot HSE06 single point in VASP, after one in r²SCAN+rVV10, 4 runs (71 to 72 atoms): 1,267 to 1,763 s each on 32 vCPUs (AMD EPYC, Intel Xeon).", "a crystal's single points in VASP, in r²SCAN+rVV10, r²SCAN, PBEsol and the LDA, with Bader's charges by critic2, 2 runs (10 to 24 atoms): 283 to 323 s each on 8 vCPUs (AMD EPYC, Intel Xeon).", "a crystal's one-shot HSE06 single point in VASP, after one in r²SCAN+rVV10 (24 atoms): 269 s on 16 vCPUs (AMD EPYC).", "a crystal's r²SCAN+rVV10 relaxation in VASP, with steps from PET-MAD (10 atoms): 385 s on 8 vCPUs (AMD EPYC).", "a crystal's one-shot HSE06 single point in VASP, after one in r²SCAN+rVV10, 2 runs (10 to 12 atoms): 153 to 197 s each on 8 vCPUs (AMD EPYC).", "a crystal's single points in VASP, in r²SCAN+rVV10, r²SCAN, PBEsol and the LDA, with Bader's charges by critic2 (12 atoms): 179 s on 16 vCPUs (AMD EPYC)."]}